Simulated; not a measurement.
{"formula": "Cu4Zn2Ge", "space_group": "Cmmm", "property": "electric field gradients and quadrupole couplings", "method": {"name": "r²SCAN", "program": "dft", "known_error": "In our tests on 74 crystals, 83 quadrupole couplings of various elements lay typically 10% from the measured ones, and within 25% four times in five, though small ones can be far off."}, "notes": ["The gradients are for atoms at rest. Vzz is the tensor's principal value of largest size. A coupling is the size of eQVzz/h, for the isotope's tabulated quadrupole moment Q (Stone, IAEA, INDC(NDS)-0833, 2021). A site's number counts its element's sites in the structure's order."], "caution": "Some of these results are doubtful; see the notes after them.", "values": {"sites": {"Cu1": {"Vzz_1e21_V_per_m2": 3.73, "asymmetry": 0.19, "Vzz_axis": "at 75° to its shortest bond (to Cu)", "isotope": "63Cu", "quadrupole_coupling_size_MHz": 19.8, "highest_NQR_line_MHz": 9.97}, "Cu2": {"Vzz_1e21_V_per_m2": 3.61, "asymmetry": 0.95, "Vzz_axis": "along a", "isotope": "63Cu", "quadrupole_coupling_size_MHz": 19.2, "highest_NQR_line_MHz": 11.0}, "Zn": {"Vzz_1e21_V_per_m2": -6.95, "asymmetry": 0.72, "isotope": "67Zn", "quadrupole_coupling_size_MHz": 20.5, "highest_NQR_line_MHz": 5.68}, "Ge": {"Vzz_1e21_V_per_m2": 8.93, "asymmetry": 0.87, "isotope": "73Ge", "quadrupole_coupling_size_MHz": 42.3, "highest_NQR_line_MHz": 6.6}}}, "structure": {"cell": {"a": 8.273, "b": 8.463, "c": 2.677}, "sites": [["Cu", "4e", 0.25, 0.25, 0], ["Cu", "4h", 0.2571, 0, 0.5], ["Zn", "4j", 0, 0.3201, 0.5], ["Ge", "2a", 0, 0, 0]], "relaxed_in": "r²SCAN", "starting_structure": "a calculated one from the Alexandria database"}, "ground_state": {"method": "r²SCAN", "program": "dft", "energy_above_hull_meV_per_atom": 132, "magnetic_order": "none"}, "notes_on_the_results": {"notes": ["By Löwdin's projections, Cu1's d orbitals hold 9.79 electrons, and dxy + dx²−y² − (dxz + dyz)/2 − dz² is 0.00, with z along the axis of Vzz; Cu2's d orbitals hold 9.78 electrons, and dxy + dx²−y² − (dxz + dyz)/2 − dz² is +0.02, with z along the axis of Vzz. These counts move charge from anions to cations, so they compare only between sites with like neighbours, and to about 0.03 electron. A positive imbalance makes Vzz more positive, but uneven p orbitals, which aren't counted, often outweigh it.", "At Zn and Ge, a coarser mesh of k-points may change the gradient by up to a quarter, or by 0.04 × 10²¹ V/m² where it is small.", "Where the asymmetry is near 1, Vzz's sign and axis say little."]}, "run_times": {"this_property": ["r²SCAN single point with electric field gradients, 2 runs (7 atoms): 21 s (1,944 k-points) and 23 s (4,116 k-points) on 16 vCPUs (Intel Xeon).", "r²SCAN single point (7 atoms, 864 k-points): 55 s on 4 vCPUs (Intel Xeon).", "Together these used 15 vCPU-minutes."]}}